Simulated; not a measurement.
{"formula": "Rh3PdSn2", "space_group": "Cmmm", "property": "plasma frequency and Fermi velocity", "method": {"name": "r²SCAN", "program": "The DFT code and BoltzTraP2 26.3.1", "known_error": "In our tests on 28 metals, its plasma frequencies missed the measured ones by 13% in the median and were mostly too high, most of all in the magnets Fe and FeSn, at 1.7 and 2.6 times the measured."}, "notes": ["BoltzTraP2 interpolated the bands from 2412 irreducible k-points. The sums over the Fermi surface are at 300 K, without spin–orbit coupling. The plasma frequency is Drude's, unscreened. All electrons are taken to have one mean free path λ, which isn't calculated. Correlations that make electrons heavier are left out."], "values": {"plasma_frequency_eV": 4.11, "rms_fermi_velocity_1e5_m_per_s": 4.16, "resistivity_times_mean_free_path_1e-16_ohm_m2": 12.7, "lowest_plasma_frequency_eV": 3.69, "highest_plasma_frequency_eV": 4.56, "resistivity_times_mean_free_path_along_best_axis_1e-16_ohm_m2": 10.7, "resistivity_times_mean_free_path_along_worst_axis_1e-16_ohm_m2": 15.9}, "structure": {"cell": {"a": 4.153, "b": 12.545, "c": 3.652}, "sites": [["Rh", "2a", 0, 0, 0], ["Rh", "4i", 0, 0.3277, 0], ["Pd", "2c", 0.5, 0, 0.5], ["Sn", "4j", 0, 0.1561, 0.5]], "relaxed_in": "r²SCAN", "starting_structure": "a calculated one from the Alexandria database"}, "ground_state": {"method": "r²SCAN", "program": "dft", "energy_above_hull_meV_per_atom": 81, "magnetic_order": "none"}, "notes_on_the_results": {"notes": ["The plasma frequency is 4.56 eV along c, 4.04 along a and 3.69 along b, with a root mean square of 4.11. On their own k-mesh, these sums have 0.59 states per eV and atom at the Fermi level.", "The resistivity times λ is 10.7 × 10⁻¹⁶ Ω m² along c, 12.6 along a and 15.9 along b, with a harmonic mean of 12.7.", "The remaining notes are on the crystal's structure and ground state.", "Another structure of this formula, one from Alexandria in space group Pmc2_1, lies 81 meV per atom below the crystal."]}, "run_times": {"this_property": ["r²SCAN single point with band energies, 4 runs (6 atoms, 448 k-points): from 20 s (bands at 136 k-points) to 43 s (bands at 320 k-points) on 4 vCPUs (Intel Xeon), summing to 2.3 min.", "r²SCAN single point with band energies, 4 runs (6 atoms, 448 k-points): from 6 s (bands at 1,206 k-points) to 14 s (bands at 914 k-points) on 16 vCPUs, summing to 36 s.", "BoltzTraP2, band interpolation and Boltzmann transport, 4 runs (6 atoms, 4 bands): from 5 s (136 irreducible k-points) to 42 s (2,412 irreducible k-points) on 4 vCPUs (AMD EPYC), summing to 65 s.", "Together these used 23 vCPU-minutes."]}}